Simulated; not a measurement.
{"formula": "Sr2MnO3Br", "space_group": "P4/nmm", "property": "relaxed structure and formation energy", "method": {"name": "r²SCAN+U+rVV10 (U = 1.7 eV on Mn)", "program": "dft", "known_error": "On oxides and halides with a U in our tests, it missed measured formation enthalpies by 0.03 eV per atom and volumes by 2% on average. Its competing phases and elements may have used any of our builds. Put on one zero, their energies agreed within 0.13 meV per atom in nine of ten, but about one magnetic run in fifty ended in another state."}, "notes": ["A learned potential took the relaxation's first steps, and DFT finished it. No distortion of lower symmetry was looked for, except any that an order of spins or orbitals brings, so the crystal may be unstable against one.", "The hull is built from a list of measured and predicted phases of these elements, in the same method. Most of those were relaxed by a learned potential and then loosely by DFT, which in a few left the potential's cell as it was.", "The energies of the metals with a U, and of O₂, F₂ and Cl₂, each have a shift that is fitted to measured formation enthalpies.", "The states at the Fermi level are averaged over about 0.1 eV.", "A label such as Sr1 counts that element's sites, in the structure's order.", "Our list of phases has no other structure of this formula, so none was compared.", "r²SCAN+U+rVV10 can choose the wrong magnetic order, or give one to a crystal that really has none."], "caution": "Some of these results are doubtful; see the notes after them.", "structure": {"origin_choice": 2, "cell": {"a": 3.874, "c": 15.504}, "sites": [["Sr", "2c", 0.25, 0.25, 0.0864], ["Sr", "2c", 0.25, 0.25, 0.3214], ["Mn", "2c", 0.25, 0.25, 0.8017], ["O", "2c", 0.25, 0.25, 0.9299], ["O", "4f", 0.75, 0.25, 0.2162], ["Br", "2c", 0.25, 0.25, 0.5856]], "relaxed_in": "r²SCAN+U+rVV10 (U = 1.7 eV on Mn)", "before_relaxation": {"source": "a calculated one, made by putting other elements into a structure from the Materials Project or the Crystallography Open Database and relaxing it with the learned potential PET-OMat", "space_group": "P4/nmm", "origin_choice": 2, "cell": {"a": 3.928, "c": 16.277}, "sites": [["Sr", "2c", 0.25, 0.25, 0.0828], ["Sr", "2c", 0.25, 0.25, 0.3111], ["Mn", "2c", 0.25, 0.25, 0.8082], ["O", "2c", 0.25, 0.25, 0.9324], ["O", "4f", 0.75, 0.25, 0.2106], ["Br", "2c", 0.25, 0.25, 0.5972]]}}, "values": {"formation_energy_eV_per_atom": -2.661, "energy_above_hull_meV_per_atom": 10, "band_gap_eV": 0.0, "states_at_fermi_level_per_eV_per_atom": 0.13, "unenhanced_sommerfeld_coefficient_mJ_per_K2_per_mol_of_atoms": 0.3, "density_g_per_cm3": 5.11, "volume_Å3_per_atom": 16.62, "magnetic_order": "ferromagnetic", "kind_of_order_is_decided_in_this_method": false, "net_moment_μB_per_formula_unit": 4.0, "dimensions_of_bonding": 2, "is_polar": false, "nearest_neighbours_Å": {"Mn–O": 1.96, "Sr–O": 2.43, "Sr–Br": 3.1}, "neighbours": {"Sr1": "9 O (1 at 2.43, 4 at 2.75 and 4 at 2.79 Å)", "Sr2": "4 O at 2.53 Å and 4 Br at 3.10 Å [SrO₄Br₄ square antiprism]", "Mn": "5 O (4 at 1.96 and 1 at 1.99 Å), 8 Sr (4 at 3.24 and 4 at 3.34 Å) and 1 Br at 3.35 Å", "O1": "1 Mn at 1.99 Å and 5 Sr (1 at 2.43 and 4 at 2.75 Å)", "O2": "2 Mn at 1.96 Å (164° apart) and 4 Sr (2 at 2.53 and 2 at 2.79 Å)", "Br": "4 Sr at 3.10 Å and 1 Mn at 3.35 Å"}, "shortest_distances_of_other_pairs_Å": {"Sr–Sr": 3.64, "Mn–Mn": 3.87}, "lowest_mixture_of_other_formulas": [{"formula": "Sr2Mn2O5", "space_group": "Pbam", "share_of_atoms": 0.429, "formation_energy_eV_per_atom": -2.629, "structure_is_from": "the Materials Project"}, {"formula": "Sr4Mn2O7", "space_group": "P2_1/c", "share_of_atoms": 0.309, "formation_energy_eV_per_atom": -2.786, "structure_is_by_analogy": true}, {"formula": "Sr4OBr6", "space_group": "P6_3mc", "share_of_atoms": 0.262, "formation_energy_eV_per_atom": -2.602, "structure_is_from": "the Materials Project"}], "energy_above_that_mixture_meV_per_atom": 10}, "notes_on_the_results": {"notes": ["Through its 9 O, Sr1 shares faces with 5 Sr and 4 Mn, edges with 4 Sr, and corners with 8 Sr and 1 Mn. Through its 4 O and 4 Br, Sr2 shares faces with 5 Sr and 4 Mn, and corners with 8 Sr. Through its 5 O and 1 Br, Mn shares faces with 8 Sr, and corners with 1 Sr and 4 Mn (Mn–O–Mn 164°).", "The strongest bonds, judged by their lengths, form layers, and the shortest contact between those is Br–Br at 3.81 Å.", "The formation energy is relative to fcc Sr (ferromagnetic in r²SCAN+rVV10, unlike the real metal; the moments lower that metal by about 8 meV per Sr atom), Mn's fitted energy, O₂'s fitted energy and solid Br₂.", "The magnetic order is undecided, since the lowest states are too close to rank with confidence.", "The Mn ions lie on a symmetry axis and, by a rough count from the net moment, may have their d level partly filled, and no run started from a Jahn–Teller distortion that alternates from ion to ion. So r²SCAN+U+rVV10 could have missed a gap that needs such a distortion, or an order of the orbitals or charges.", "Occupations of the d shells' natural orbitals, out of 1 for each spin, with U = 1.7 eV on Mn: Mn, majority 1.00, 0.99 × 2, 0.94, 0.53 and minority 0.22, 0.17, 0.09 × 3.", "The electrons with a U may settle in several states, and this is the lowest that a search found in this cell.", "It has no gap, as the valence and conduction bands overlap, by at least 0.65 eV.", "The crystal comes out as a metal with its U, which suits insulators: a U favours moments, and an order of charges or orbitals that would open a gap can be missed."]}, "run_times": {"relaxation_and_ground_state": ["The learned potential PET-OMat, first guess at the structure, which DFT may not use (14 atoms): 9 s on 4 vCPUs (Intel Xeon).", "r²SCAN+U+rVV10 single point, 8 runs (14 atoms, spin-polarised): from 6 s (32 k-points, light settings) to 25 s (98 k-points, light settings) on 4 vCPUs, summing to 97 s.", "r²SCAN+U+rVV10 single point, 6 runs (spin-polarised, light settings): from 12 s (28 atoms, 50 k-points) to 90 s (56 atoms, 64 k-points) on 16 vCPUs (Intel Xeon), summing to 2.8 min.", "r²SCAN+U+rVV10 search for the lowest filling of the orbitals, 2 runs (14 atoms, 16 k-points, spin-polarised, light settings): 21 to 28 s each on 4 vCPUs.", "r²SCAN+U+rVV10 relaxation, 5 runs (spin-polarised): from 18 s (14 atoms, 196 k-points, 7 steps) to 72 s (28 atoms, 50 k-points, 6 steps) on 16 vCPUs, summing to 4.1 min.", "r²SCAN+U+rVV10 single point with band energies, 4 runs (14 atoms, 392 k-points, spin-polarised): from 16 s (bands at 11 k-points) to 41 s (bands at 330 k-points) on 16 vCPUs (Intel Xeon), summing to 1.9 min.", "Together these used 2.5 vCPU-hours."]}}